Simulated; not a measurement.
{"formula": "C6H12O", "space_group": "Pc", "property": "electric field gradients and quadrupole couplings", "method": {"name": "r²SCAN+rVV10", "program": "dft", "known_error": "In our tests on 74 crystals, 83 quadrupole couplings of various elements lay typically 10% from the measured ones, and within 25% four times in five, though small ones can be far off."}, "notes": ["The gradients are for atoms at rest. Vzz is the tensor's principal value of largest size. A coupling is the size of eQVzz/h, for the isotope's tabulated quadrupole moment Q (Stone, IAEA, INDC(NDS)-0833, 2021). A site's number counts its element's sites in the structure's order.", "Our tests had no ²H. Where water or a CH₃, NH₃ or NH₄ group turns, a measured coupling is an average, and can be far smaller.", "The remaining notes are on the crystal's structure and ground state.", "In a crystal of molecules, the gap in r²SCAN+rVV10 was typically 35 to 45% narrower than by G₀W₀ in our tests."], "caution": "Some of these results are doubtful; see the notes after them.", "structure": {"cell": {"a": 11.876, "b": 6.284, "c": 7.939, "beta": 107.72}, "sites": [["C", "2a", 0, 0.0188, 0], ["C", "2a", 0.0486, 0.4032, 0.0826], ["C", "2a", 0.0838, 0.2037, 0.001], ["C", "2a", 0.3012, 0.2051, 0.4734], ["C", "2a", 0.3368, 0.4035, 0.391], ["C", "2a", 0.383, 0.0181, 0.4716], ["C", "2a", 0.4665, 0.4591, 0.4797], ["C", "2a", 0.5128, 0.075, 0.5584], ["C", "2a", 0.5465, 0.2715, 0.4729], ["C", "2a", 0.8379, 0.2757, 0.9951], ["C", "2a", 0.8711, 0.0789, 0.9103], ["C", "2a", 0.9197, 0.4614, 0.9912], ["H", "2a", 0.0109, 0.0291, 0.6369], ["H", "2a", 0.0234, 0.1203, 0.4348], ["H", "2a", 0.0611, 0.375, 0.2237], ["H", "2a", 0.0822, 0.2397, 0.8649], ["H", "2a", 0.1065, 0.4635, 0.5761], ["H", "2a", 0.1746, 0.1581, 0.0729], ["H", "2a", 0.2097, 0.1619, 0.4035], ["H", "2a", 0.28, 0.462, 0.8989], ["H", "2a", 0.3047, 0.2413, 0.6102], ["H", "2a", 0.3228, 0.3753, 0.2495], ["H", "2a", 0.3594, 0.1205, 0.0372], ["H", "2a", 0.3702, 0.0295, 0.8341], ["H", "2a", 0.4804, 0.4998, 0.6191], ["H", "2a", 0.4925, 0.4016, 0.9176], ["H", "2a", 0.5289, 0.1088, 0.6994], ["H", "2a", 0.5377, 0.2357, 0.3341], ["H", "2a", 0.571, 0.0568, 0.0493], ["H", "2a", 0.6845, 0.3307, 0.6824], ["H", "2a", 0.6981, 0.4574, 0.96], ["H", "2a", 0.8116, 0.0517, 0.4172], ["H", "2a", 0.8453, 0.2389, 0.1338], ["H", "2a", 0.8571, 0.113, 0.7698], ["H", "2a", 0.8936, 0.3987, 0.5525], ["H", "2a", 0.9074, 0.5021, 0.8523], ["O", "2a", 0.6683, 0.3235, 0.5524], ["O", "2a", 0.7176, 0.327, 0.9039]], "relaxed_in": "r²SCAN+rVV10", "starting_structure": "a measured one, of the deuterated compound, from the Crystallography Open Database"}, "values": {"sites": {"C1": {"Vzz_1e21_V_per_m2": -0.33, "asymmetry": 0.73}, "C2": {"Vzz_1e21_V_per_m2": -0.32, "asymmetry": 0.58}, "C3": {"Vzz_1e21_V_per_m2": -0.32, "asymmetry": 0.23}, "C4": {"Vzz_1e21_V_per_m2": -0.34, "asymmetry": 0.26}, "C5": {"Vzz_1e21_V_per_m2": -0.33, "asymmetry": 0.62}, "C6": {"Vzz_1e21_V_per_m2": -0.32, "asymmetry": 0.71}, "C7": {"Vzz_1e21_V_per_m2": -0.3, "asymmetry": 0.8}, "C8": {"Vzz_1e21_V_per_m2": -0.47, "asymmetry": 0.16}, "C9": {"Vzz_1e21_V_per_m2": 3.63, "asymmetry": 0.07}, "C10": {"Vzz_1e21_V_per_m2": 3.6, "asymmetry": 0.06}, "C11": {"Vzz_1e21_V_per_m2": -0.49, "asymmetry": 0.08}, "C12": {"Vzz_1e21_V_per_m2": -0.34, "asymmetry": 0.53}, "H1": {"Vzz_1e21_V_per_m2": 2.73, "asymmetry": 0.02, "isotope": "2H", "quadrupole_coupling_size_MHz": 0.189, "highest_NQR_line_MHz": 0.142}, "H2": {"Vzz_1e21_V_per_m2": 2.77, "asymmetry": 0.02, "isotope": "2H", "quadrupole_coupling_size_MHz": 0.192, "highest_NQR_line_MHz": 0.145}, "H3": {"Vzz_1e21_V_per_m2": 2.71, "asymmetry": 0.02, "isotope": "2H", "quadrupole_coupling_size_MHz": 0.188, "highest_NQR_line_MHz": 0.142}, "H4": {"Vzz_1e21_V_per_m2": 2.7, "asymmetry": 0.02, "isotope": "2H", "quadrupole_coupling_size_MHz": 0.187, "highest_NQR_line_MHz": 0.141}, "H5": {"Vzz_1e21_V_per_m2": 2.75, "asymmetry": 0.02, "isotope": "2H", "quadrupole_coupling_size_MHz": 0.19, "highest_NQR_line_MHz": 0.143}, "H6": {"Vzz_1e21_V_per_m2": 2.77, "asymmetry": 0.01, "isotope": "2H", "quadrupole_coupling_size_MHz": 0.192, "highest_NQR_line_MHz": 0.144}, "H7": {"Vzz_1e21_V_per_m2": 2.77, "asymmetry": 0.01, "isotope": "2H", "quadrupole_coupling_size_MHz": 0.192, "highest_NQR_line_MHz": 0.144}, "H8": {"Vzz_1e21_V_per_m2": 2.75, "asymmetry": 0.01, "isotope": "2H", "quadrupole_coupling_size_MHz": 0.19, "highest_NQR_line_MHz": 0.143}, "H9": {"Vzz_1e21_V_per_m2": 2.7, "asymmetry": 0.02, "isotope": "2H", "quadrupole_coupling_size_MHz": 0.187, "highest_NQR_line_MHz": 0.141}, "H10": {"Vzz_1e21_V_per_m2": 2.71, "asymmetry": 0.02, "isotope": "2H", "quadrupole_coupling_size_MHz": 0.187, "highest_NQR_line_MHz": 0.141}, "H11": {"Vzz_1e21_V_per_m2": 2.77, "asymmetry": 0.02, "isotope": "2H", "quadrupole_coupling_size_MHz": 0.191, "highest_NQR_line_MHz": 0.144}, "H12": {"Vzz_1e21_V_per_m2": 2.73, "asymmetry": 0.02, "isotope": "2H", "quadrupole_coupling_size_MHz": 0.189, "highest_NQR_line_MHz": 0.142}, "H13": {"Vzz_1e21_V_per_m2": 2.71, "asymmetry": 0.02, "isotope": "2H", "quadrupole_coupling_size_MHz": 0.187, "highest_NQR_line_MHz": 0.141}, "H14": {"Vzz_1e21_V_per_m2": 2.73, "asymmetry": 0.01, "isotope": "2H", "quadrupole_coupling_size_MHz": 0.189, "highest_NQR_line_MHz": 0.142}, "H15": {"Vzz_1e21_V_per_m2": 2.67, "asymmetry": 0.02, "isotope": "2H", "quadrupole_coupling_size_MHz": 0.185, "highest_NQR_line_MHz": 0.14}, "H16": {"Vzz_1e21_V_per_m2": 2.62, "asymmetry": 0.06, "isotope": "2H", "quadrupole_coupling_size_MHz": 0.181, "highest_NQR_line_MHz": 0.138}, "H17": {"Vzz_1e21_V_per_m2": 2.69, "asymmetry": 0.01, "isotope": "2H", "quadrupole_coupling_size_MHz": 0.186, "highest_NQR_line_MHz": 0.14}, "H18": {"Vzz_1e21_V_per_m2": 2.88, "asymmetry": 0.18, "isotope": "2H", "quadrupole_coupling_size_MHz": 0.199, "highest_NQR_line_MHz": 0.158}, "H19": {"Vzz_1e21_V_per_m2": 2.83, "asymmetry": 0.2, "isotope": "2H", "quadrupole_coupling_size_MHz": 0.195, "highest_NQR_line_MHz": 0.156}, "H20": {"Vzz_1e21_V_per_m2": 2.69, "asymmetry": 0.01, "isotope": "2H", "quadrupole_coupling_size_MHz": 0.186, "highest_NQR_line_MHz": 0.14}, "H21": {"Vzz_1e21_V_per_m2": 2.57, "asymmetry": 0.05, "isotope": "2H", "quadrupole_coupling_size_MHz": 0.177, "highest_NQR_line_MHz": 0.135}, "H22": {"Vzz_1e21_V_per_m2": 2.68, "asymmetry": 0.02, "isotope": "2H", "quadrupole_coupling_size_MHz": 0.185, "highest_NQR_line_MHz": 0.14}, "H23": {"Vzz_1e21_V_per_m2": 2.73, "asymmetry": 0.01, "isotope": "2H", "quadrupole_coupling_size_MHz": 0.189, "highest_NQR_line_MHz": 0.142}, "H24": {"Vzz_1e21_V_per_m2": 2.72, "asymmetry": 0.02, "isotope": "2H", "quadrupole_coupling_size_MHz": 0.188, "highest_NQR_line_MHz": 0.141}, "O1": {"Vzz_1e21_V_per_m2": 15.1, "asymmetry": 1.0, "isotope": "17O", "quadrupole_coupling_size_MHz": 9.32, "highest_NQR_line_MHz": 2.47}, "O2": {"Vzz_1e21_V_per_m2": -15.1, "asymmetry": 0.95, "Vzz_axis": "at 87° to the line to its nearest atom, an H", "isotope": "17O", "quadrupole_coupling_size_MHz": 9.36, "highest_NQR_line_MHz": 2.5}}}, "ground_state": {"method": "r²SCAN+rVV10", "program": "dft", "energy_above_hull_meV_per_atom": 66, "magnetic_order": "none"}, "notes_on_the_results": {"notes": ["By Löwdin's projections, O1's p orbital along the axis of Vzz holds 1.34 electrons, and the two across it 1.78 each on average; O2's p orbital along the axis of Vzz holds 1.91 electrons, and the two across it 1.50 each on average. These counts move charge from anions to cations, so they compare only between sites with like neighbours, and to about 0.03 electron. In our tests such counts followed large changes of a gradient, but not always those of about 10%.", "Where the asymmetry is near 1, Vzz's sign and axis say little."]}, "run_times": {"this_property": ["r²SCAN+rVV10 single point with electric field gradients (76 atoms, 72 k-points): 26 s on 16 vCPUs (Intel Xeon).", "r²SCAN+rVV10 single point (76 atoms, 72 k-points): 60 s on 16 vCPUs (Intel Xeon).", "Together these used 23 vCPU-minutes."]}}